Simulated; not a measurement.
{"material": "amorphous SiO₂/largely crystalline HfO₂ with an oxide layer of 75% Sr and 25% Sn", "family": "dipole layers between amorphous silica and largely crystalline hafnia", "design": {"dopant": "Sr", "codopant": "Sn", "share": 25}, "added_cations_1e14_per_cm2": {"Sn": 1.81, "Sr": 5.44}, "method": "Learned potentials made this structure. NEP89 quenched the two films, and PET-MAD relaxed them, and then, with every mass set to 25 u, melted the middle of the stack at 5000 K, held it at 3200 K for 4.5 ps, cooled it to 1400 K in 9 ps and then to 100 K, and relaxed it. r²SCAN at 500 eV (PAW, Γ point, dipole correction) then relaxed it for up to 12 steps, towards 0.12 eV/Å. Atoms tagged 0 stayed where the potentials put them, and those tagged 2 moved as one body. The undoped stacks' and crystalline oxides' values were calculated beforehand in the DFT code, with the same PAW files. A threshold shift is the vacuum step of a blank, which is the same stack with a layer of HfO₂, less this stack's.", "check_against_measurements": "This method missed its check: for six elements, differences between mean shifts were 0.32 V off, where 0.25 was allowed and predicting no change gives 0.44. That supports a large change's direction, and not its size. The other quantities are unchecked. No measured shift was compared for Sn. Measured with Sr alone, in other stacks: the most negative of five caps of unknown dose (Kirsch et al., Applied Physics Letters, 2008), whose shifts were 0.25 to 0.6 V in size (Sivasubramani et al., VLSI Symposium 2007).", "limits": "There is no silicon channel, gate metal or fixed charge, and the layer was put at the interface by hand. The potentials have no explicit long-range electrostatics. PET-MAD's energies favour large dipoles more than r²SCAN's do, so it probably exaggerates differences between layers. The slab's free faces can set its gap. The melt's height is fixed by an assumed volume for each oxide, which the added thickness mostly repeats.", "note": "This is one small glass. Its step scatters from glass to glass by 0.6 to 1.2 V, depending on the layer, so only the mean of many is a prediction. A state's shares are as the DFT code divides it among the atoms, and another division would give other shares.", "zero_of_the_shifts": "The blank only adds HfO₂ to HfO₂, which should shift nothing, yet its vacuum step lies 0.26 ± 0.05 V from that of the stack with no layer, for an unknown cause. So the zero of these shifts is unsure by about that much, and those from the blank were mostly more negative than the measured ones.", "threshold_shift_of_all_cells_V": {"mean": -0.89, "standard_error": 0.088, "cells": 121, "mean_from_the_stack_with_no_layer": -0.623}, "r2SCAN": {"vacuum_step_hafnia_less_silica_eV": -2.017, "slab_gap_eV": 2.906, "highest_filled_state_shares": {"O": 0.95, "Si": 0.04, "Hf": 0.0, "Sr": 0.01, "Sn": 0.0}, "lowest_empty_state_shares": {"O": 0.58, "Si": 0.02, "Hf": 0.07, "Sr": 0.05, "Sn": 0.28}, "threshold_shift_V": 0.722, "largest_force_left_eV_per_angstrom": 0.11, "dopants": {"Sn": {"effective_coordination_number": 4.78, "oxygen_bond_angstrom": 2.018, "share_of_its_oxygens_on_Si": 0.3, "share_of_its_oxygens_on_Hf": 0.7}, "Sr": {"effective_coordination_number": 4.99, "oxygen_bond_angstrom": 2.506, "share_of_its_oxygens_on_Si": 0.56, "share_of_its_oxygens_on_Hf": 0.52}}, "Si_O_Si_bridges": 42, "oxygens_on_one_Si": 12, "O_O_bonds": 0}, "structure_from_the_learned_potentials": {"cell_angstrom": [10.5, 10.5, 29.0], "elements": "O O Si O O O O Si O O O Si O O O Si O Si Si O O O O O O O Si O Si Si O O O Si O O Si O Si O Si O O O O Si O O Si O Si O O O O Si O O Si O O Si Si O O Si Si O Si Si O O O O Hf O O O O O O O O O Hf Hf O Hf Hf O O Hf O Hf O O O Hf O Hf Hf O O O O O O Hf Hf O O O Hf Hf O O Hf O Hf O O Hf O O O Hf O O O O Hf Hf O Hf O O O Hf O O O O Hf Hf O O Sr Sr O O Sr O Sr O Sn O Sr O Sr O O Sn", "tags": "100010011000011001001011001001101010111110011001111100111000010011110011221211122212221211122112112121212221221112121211222212211112221121112121111111111111111111", "positions_angstrom": [[6.372, 9.215, 9.804], [10.329, 9.98, 5.381], [3.38, 1.358, 6.084], [6.757, 5.049, 8.278], [0.636, 9.068, 9.841], [6.169, 8.656, 5.581], [4.841, 9.188, 7.763], [1.381, 6.695, 13.172], [6.647, 4.149, 10.8], [3.032, 5.545, 5.156], [8.821, 7.913, 5.457], [7.364, 7.682, 6.124], [7.902, 3.769, 6.309], [8.212, 7.512, 10.189], [2.913, 1.906, 10.252], [0.332, 0.782, 6.2], [10.494, 8.426, 7.49], [4.1, 2.104, 9.105], [10.331, 9.633, 8.579], [9.469, 2.91, 8.305], [8.234, 6.015, 12.239], [4.723, 3.605, 8.905], [6.469, 7.046, 16.663], [5.226, 0.971, 9.474], [10.488, 4.592, 6.601], [1.016, 7.548, 5.19], [10.243, 3.532, 9.595], [3.54, 8.05, 5.818], [9.413, 3.357, 6.745], [5.674, 5.645, 16.56], [8.257, 3.378, 12.646], [0.295, 0.471, 7.803], [0.339, 2.334, 10.54], [10.304, 8.426, 5.859], [3.001, 6.278, 13.418], [1.853, 0.997, 5.764], [0.652, 9.046, 11.449], [7.163, 8.288, 12.701], [3.059, 2.178, 13.804], [2.049, 4.94, 15.554], [1.629, 1.587, 11.197], [9.912, 2.078, 5.877], [6.963, 6.157, 5.821], [4.974, 6.042, 10.096], [0.918, 4.531, 9.076], [3.625, 4.202, 5.922], [1.872, 6.428, 7.322], [1.666, 7.946, 12.106], [7.682, 8.586, 9.117], [3.806, 9.357, 10.279], [5.727, 4.79, 9.536], [1.152, 0.097, 11.73], [3.558, 1.579, 7.691], [3.666, 2.724, 5.233], [4.571, 5.794, 15.37], [4.929, 9.818, 9.29], [4.277, 1.224, 13.48], [4.324, 0.111, 5.617], [2.386, 6.914, 5.838], [5.187, 4.408, 6.29], [7.48, 7.823, 7.724], [8.299, 7.614, 11.803], [4.714, 9.126, 6.162], [2.556, 3.998, 7.146], [9.706, 8.513, 12.072], [8.084, 4.525, 11.548], [3.332, 5.171, 14.56], [1.893, 2.328, 12.65], [6.7, 4.818, 6.667], [1.29, 4.928, 7.558], [0.574, 5.404, 12.804], [8.764, 9.796, 8.964], [6.45, 5.808, 23.78], [1.2, 8.562, 22.019], [6.436, 3.528, 18.354], [1.191, 5.834, 21.828], [2.816, 7.263, 20.084], [0.649, 4.847, 17.83], [6.871, 9.698, 16.268], [4.704, 8.564, 22.007], [4.702, 0.588, 21.822], [6.45, 0.558, 23.775], [6.502, 4.278, 16.412], [2.947, 5.809, 23.773], [9.952, 9.682, 22.316], [8.198, 1.845, 23.412], [2.827, 9.626, 16.467], [8.198, 7.094, 23.409], [1.178, 0.821, 19.687], [6.435, 2.116, 20.002], [2.023, 7.035, 17.847], [4.7, 1.846, 23.406], [4.698, 3.312, 22.017], [4.692, 0.991, 19.641], [6.42, 4.982, 20.061], [9.949, 8.246, 23.844], [4.83, 5.146, 17.956], [8.101, 0.863, 19.754], [6.447, 8.249, 23.831], [4.469, 6.068, 19.783], [4.699, 7.098, 23.401], [8.382, 10.102, 18.129], [6.447, 2.999, 23.84], [2.88, 1.904, 19.689], [1.195, 3.309, 22.016], [9.947, 5.804, 23.78], [8.206, 8.558, 22.019], [9.745, 8.658, 18.588], [9.945, 4.428, 22.309], [9.946, 2.997, 23.837], [7.854, 7.652, 18.998], [4.872, 7.702, 18.705], [8.422, 5.886, 19.77], [2.946, 4.43, 22.309], [9.878, 9.962, 20.245], [2.953, 8.248, 23.83], [3.082, 8.758, 18.477], [9.953, 0.556, 23.788], [9.827, 3.226, 17.989], [4.937, 2.231, 17.902], [2.947, 2.998, 23.836], [2.952, 9.681, 22.305], [8.205, 0.583, 21.831], [4.701, 5.834, 21.824], [9.803, 7.491, 16.9], [1.198, 1.845, 23.408], [2.954, 0.557, 23.773], [10.063, 4.668, 20.223], [1.027, 9.723, 18.286], [6.508, 9.969, 20.052], [8.309, 0.944, 16.183], [6.45, 4.43, 22.311], [8.196, 3.305, 22.016], [1.196, 7.096, 23.408], [4.743, 10.094, 18.148], [9.9, 1.974, 19.646], [8.197, 5.833, 21.827], [1.276, 5.924, 19.676], [1.05, 1.774, 17.738], [2.935, 9.943, 20.12], [1.195, 0.587, 21.827], [2.288, 1.769, 15.207], [6.456, 9.681, 22.306], [6.474, 8.828, 18.057], [9.588, 2.652, 16.106], [3.68, 3.695, 14.001], [4.899, 0.574, 15.823], [8.179, 8.047, 14.986], [8.316, 4.576, 18.29], [9.234, 4.437, 10.423], [4.612, 7.665, 11.668], [0.8, 7.339, 14.586], [6.429, 1.785, 12.492], [9.972, 10.388, 15.627], [1.266, 0.314, 16.335], [10.177, 7.155, 19.815], [10.33, 3.405, 13.81], [7.153, 1.332, 14.728], [2.871, 3.446, 17.653], [2.948, 4.694, 20.026], [7.885, 2.06, 17.919], [0.896, 6.424, 16.368]]}, "structure_after_r2SCAN": {"cell_angstrom": [10.5, 10.5, 29.0], "elements": "O O Si O O O O Si O O O Si O O O Si O Si Si O O O O O O O Si O Si Si O O O Si O O Si O Si O Si O O O O Si O O Si O Si O O O O Si O O Si O O Si Si O O Si Si O Si Si O O O O Hf O O O O O O O O O Hf Hf O Hf Hf O O Hf O Hf O O O Hf O Hf Hf O O O O O O Hf Hf O O O Hf Hf O O Hf O Hf O O Hf O O O Hf O O O O Hf Hf O Hf O O O Hf O O O O Hf Hf O O Sr Sr O O Sr O Sr O Sn O Sr O Sr O O Sn", "tags": "100010011000011001001011001001101010111110011001111100111000010011110011221211122212221211122112112121212221221112121211222212211112221121112121111111111111111111", "positions_angstrom": [[6.376, 9.209, 9.791], [10.329, 9.98, 5.381], [3.38, 1.358, 6.084], [6.757, 5.049, 8.278], [0.674, 9.128, 9.826], [6.169, 8.656, 5.581], [4.841, 9.188, 7.763], [1.612, 6.829, 13.058], [6.652, 4.225, 10.785], [3.032, 5.545, 5.156], [8.821, 7.913, 5.457], [7.364, 7.682, 6.124], [7.902, 3.769, 6.309], [8.287, 7.552, 10.157], [2.917, 1.921, 10.196], [0.332, 0.782, 6.2], [10.494, 8.426, 7.49], [4.122, 2.107, 9.084], [10.331, 9.633, 8.579], [9.469, 2.91, 8.305], [8.287, 6.098, 12.21], [4.723, 3.605, 8.905], [6.817, 7.261, 16.448], [5.278, 0.995, 9.425], [10.488, 4.592, 6.601], [1.016, 7.548, 5.19], [10.239, 3.574, 9.581], [3.54, 8.05, 5.818], [9.413, 3.357, 6.745], [6.048, 5.85, 16.305], [8.332, 3.48, 12.566], [0.295, 0.471, 7.803], [0.348, 2.433, 10.601], [10.304, 8.426, 5.859], [3.233, 6.416, 13.236], [1.853, 0.997, 5.764], [0.737, 9.13, 11.423], [7.276, 8.423, 12.632], [3.336, 2.34, 13.643], [2.452, 5.151, 15.44], [1.67, 1.663, 11.181], [9.912, 2.078, 5.877], [6.963, 6.157, 5.821], [4.953, 6.079, 10.028], [0.938, 4.533, 9.073], [3.625, 4.202, 5.922], [1.872, 6.428, 7.322], [1.822, 8.088, 12.018], [7.696, 8.606, 9.097], [3.826, 9.442, 10.278], [5.709, 4.813, 9.513], [1.158, 0.194, 11.722], [3.558, 1.579, 7.691], [3.666, 2.724, 5.233], [4.968, 5.955, 15.081], [4.945, 9.848, 9.265], [4.536, 1.38, 13.268], [4.324, 0.111, 5.617], [2.386, 6.914, 5.838], [5.187, 4.408, 6.29], [7.48, 7.823, 7.724], [8.388, 7.686, 11.76], [4.714, 9.126, 6.162], [2.556, 3.998, 7.146], [9.81, 8.562, 12.066], [8.099, 4.626, 11.49], [3.662, 5.335, 14.368], [2.052, 2.402, 12.607], [6.7, 4.818, 6.667], [1.29, 4.928, 7.558], [0.746, 5.572, 12.722], [8.764, 9.829, 8.962], [6.837, 6.09, 23.57], [1.587, 8.844, 21.809], [6.816, 3.781, 18.136], [1.579, 6.116, 21.618], [3.205, 7.509, 19.894], [1.005, 5.065, 17.648], [7.251, 9.902, 16.083], [5.091, 8.846, 21.797], [5.09, 0.871, 21.612], [6.838, 0.84, 23.565], [6.9, 4.492, 16.186], [3.335, 6.091, 23.563], [10.34, 9.964, 22.106], [8.586, 2.127, 23.202], [3.183, 9.816, 16.274], [8.586, 7.376, 23.199], [1.55, 1.062, 19.483], [6.817, 2.376, 19.794], [2.411, 7.248, 17.663], [5.087, 2.129, 23.196], [5.086, 3.594, 21.807], [5.08, 1.233, 19.422], [6.795, 5.232, 19.85], [10.337, 8.529, 23.634], [5.205, 5.375, 17.712], [8.478, 1.12, 19.545], [6.835, 8.531, 23.621], [4.846, 6.296, 19.561], [5.087, 7.381, 23.191], [8.76, 10.349, 17.928], [6.835, 3.281, 23.63], [3.255, 2.143, 19.463], [1.583, 3.592, 21.806], [10.334, 6.087, 23.57], [8.593, 8.841, 21.809], [10.11, 8.9, 18.398], [10.332, 4.711, 22.099], [10.334, 3.279, 23.627], [8.228, 7.906, 18.813], [5.247, 7.925, 18.501], [8.806, 6.133, 19.558], [3.334, 4.712, 22.099], [10.263, 10.218, 20.038], [3.34, 8.53, 23.62], [3.465, 8.985, 18.281], [10.34, 0.838, 23.578], [10.186, 3.44, 17.775], [5.325, 2.456, 17.694], [3.335, 3.28, 23.626], [3.34, 9.963, 22.095], [8.593, 0.865, 21.621], [5.088, 6.116, 21.614], [10.168, 7.697, 16.754], [1.585, 2.127, 23.198], [3.342, 0.839, 23.563], [10.442, 4.929, 20.026], [1.402, 9.956, 18.089], [6.88, 10.227, 19.852], [8.666, 1.148, 15.983], [6.837, 4.712, 22.101], [8.584, 3.587, 21.806], [1.584, 7.378, 23.198], [5.12, 10.321, 17.936], [10.268, 2.226, 19.453], [8.584, 6.115, 21.617], [1.656, 6.177, 19.482], [1.398, 1.989, 17.541], [3.316, 10.194, 19.911], [1.583, 0.869, 21.617], [2.715, 1.951, 15.121], [6.844, 9.964, 22.096], [6.839, 9.049, 17.856], [9.948, 2.865, 15.896], [3.946, 3.861, 13.768], [5.253, 0.749, 15.596], [8.568, 8.269, 14.815], [8.696, 4.813, 18.088], [9.233, 4.534, 10.349], [4.769, 7.753, 11.582], [1.104, 7.509, 14.471], [6.706, 1.75, 12.246], [10.344, 10.601, 15.426], [1.633, 0.513, 16.151], [10.556, 7.403, 19.616], [10.445, 3.562, 13.584], [7.509, 1.48, 14.526], [3.246, 3.65, 17.444], [3.326, 4.94, 19.815], [8.26, 2.297, 17.71], [1.249, 6.605, 16.226]]}, "run_times": ["melt and quench of 2 cells with the learned potential PET-MAD, 64 runs (162 atoms): 2,131 to 4,715 s each on 4 vCPUs (AMD EPYC, Intel Xeon).", "r²SCAN relaxation, 127 runs (162 atoms): 116 to 2,075 s each on 16 vCPUs (AMD EPYC, Intel Xeon).", "HSE06 single point, 3 runs (162 atoms): 518 to 958 s each on 16 vCPUs (AMD EPYC)."]}